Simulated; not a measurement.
{"material": "amorphous Hf₀.₇P₀.₃O₂.₁₅ on GaN", "family": "amorphous insulators on GaN and silicon carbide", "design": {"channel": "GaN", "host": "Hf", "guest": "P", "share": 0.3, "nitrogen": 0}, "what": "one periodic stack of amorphous Hf₀.₇P₀.₃O₂.₁₅ and GaN(0001), with two interfaces", "formula": "Ga120Hf24H18N120O82P10", "method": "Quenched from the melt with the learned potential PET-MAD, and partly relaxed in r²SCAN with the channel's inner planes held. The barriers use this stack's line-up, HSE06 edges for the channel, and dielectric-dependent PBE0 edges for the vibrating glass. The channel is two mirrored halves, whose backs are capped with hydrogen and face each other across a gap.", "check_against_measurements": {"summary": "Barriers for holes were compared with 18 photoemission values from three groups, mostly of simple oxides on GaN. A change of insulator within one group's values was 0.63 eV off, against 1.03 eV for predicting no change, but among the metal oxides alone it was hardly better than predicting no change. Barriers for electrons failed the same check (1.6 eV off, no better than no change), and oxynitrides, the interface's own dipole and the other properties are unchecked.", "properties": {"barrier for holes": {"bar": "missed, with an error in a change of 0.63 eV, where 0.5 was allowed and predicting no change gives 1.03", "least_change_taken_as_resolved": "0.65 eV"}}, "failed": {"barrier for electrons": "an error in a change of 1.63 eV, against a bar of 0.50 and 1.60 for predicting no change"}}, "known_limit": "Against 12 measured cases on GaN and SiC, ten of this method's conduction edges were within about 0.8 eV, as often high as low. MgO's was about 3 eV too low, and that of an oxide of Al and Ti 1.5 eV too high. So a change in the barrier for electrons between insulators was no better than predicting none.", "caveats": ["By our own rule, a cell is partly crystallised if its cations' strongest Bragg peak is over half a perfect crystal's. Glassy ones have 0.15 to 0.4 of it, and some lie between.", "The hybrid's gaps of these glasses can miss those of real films by about 2 eV either way. Silica's is 9.9 eV against a measured 8.9 (Afanas'ev and Stesmans, 2000), and MgO's barriers on GaN are 2.3 eV for holes and 0.1 for electrons, against a measured 1.2 and 2.8 (Supardan and colleagues, 2019)."], "against_photoemission": "This very pair wasn't compared. In the check's HfO₂ on GaN, the barrier for holes is 0.31 eV above the median of 2 series of measurements (whose values span 1.3 eV). This design may miss by another amount.", "quench_ps": 13.8, "partly_crystallised": false, "strongest_bragg_peak_of_the_cations": 0.241, "barriers_ev": {"electrons": 2.27, "holes": 1.793}, "r2scan_gap_at_one_k_point_ev": 2.394, "largest_force_left_ev_angstrom": 0.247, "structure_from_learned_potential": {"lattice_angstrom": [[9.567, 5.524, 0.0], [-9.567, 5.524, 0.0], [0.0, 0.0, 46.041]], "sites_fractional": [["Ga", 0.9967, 0.5028, 0.611], ["Ga", 0.1617, 0.8305, 0.6093], ["Ga", 0.999, 0.9972, 0.6087], ["Ga", 0.167, 0.3309, 0.6117], ["Ga", 0.3307, 0.6618, 0.6055], ["Ga", 0.3401, 0.1669, 0.6094], ["Ga", 0.4954, 0.4979, 0.6083], ["Ga", 0.6613, 0.8331, 0.6077], ["Ga", 0.4891, 0.993, 0.6063], ["Ga", 0.6634, 0.3345, 0.6096], ["Ga", 0.8253, 0.6687, 0.6089], ["Ga", 0.8296, 0.1617, 0.6135], ["N", 0.1632, 0.6646, 0.5957], ["N", 0.3245, 0.9962, 0.5943], ["N", 0.1692, 0.1657, 0.5967], ["N", 0.3256, 0.4933, 0.5945], ["N", 0.4958, 0.8303, 0.5925], ["N", 0.4998, 0.3331, 0.5943], ["N", 0.6579, 0.6658, 0.5943], ["N", 0.8318, 0.9999, 0.5962], ["N", 0.6638, 0.1634, 0.5978], ["N", 0.8305, 0.5012, 0.5965], ["N", 0.997, 0.8315, 0.5947], ["N", 0.9961, 0.3321, 0.5988], ["Ga", 0.1657, 0.6666, 0.5529], ["Ga", 0.3314, 0.9995, 0.5524], ["Ga", 0.1677, 0.167, 0.5537], ["Ga", 0.3322, 0.4982, 0.5526], ["Ga", 0.4999, 0.8329, 0.5514], ["Ga", 0.4999, 0.3331, 0.5526], ["Ga", 0.6653, 0.6665, 0.5526], ["Ga", 0.8332, 0.0005, 0.5534], ["Ga", 0.6674, 0.1666, 0.5539], ["Ga", 0.8331, 0.5004, 0.5535], ["Ga", 0.9998, 0.8333, 0.5529], ["Ga", 0.9997, 0.3332, 0.5546], ["N", 0.0, 0.5, 0.5391], ["N", 0.1667, 0.8333, 0.5391], ["N", 0.0, 0.0, 0.5391], ["N", 0.1667, 0.3333, 0.5391], ["N", 0.3333, 0.6667, 0.5391], ["N", 0.3333, 0.1667, 0.5391], ["N", 0.5, 0.5, 0.5391], ["N", 0.6667, 0.8333, 0.5391], ["N", 0.5, 0.0, 0.5391], ["N", 0.6667, 0.3333, 0.5391], ["N", 0.8333, 0.6667, 0.5391], ["N", 0.8333, 0.1667, 0.5391], ["Ga", 0.0, 0.5, 0.4966], ["Ga", 0.1667, 0.8333, 0.4966], ["Ga", 0.0, 0.0, 0.4966], ["Ga", 0.1667, 0.3333, 0.4966], ["Ga", 0.3333, 0.6667, 0.4966], ["Ga", 0.3333, 0.1667, 0.4966], ["Ga", 0.5, 0.5, 0.4966], ["Ga", 0.6667, 0.8333, 0.4966], ["Ga", 0.5, 0.0, 0.4966], ["Ga", 0.6667, 0.3333, 0.4966], ["Ga", 0.8333, 0.6667, 0.4966], ["Ga", 0.8333, 0.1667, 0.4966], ["N", 0.1667, 0.6667, 0.4827], ["N", 0.3333, 1.0, 0.4827], ["N", 0.1667, 0.1667, 0.4827], ["N", 0.3333, 0.5, 0.4827], ["N", 0.5, 0.8333, 0.4827], ["N", 0.5, 0.3333, 0.4827], ["N", 0.6667, 0.6667, 0.4827], ["N", 0.8333, 1.0, 0.4827], ["N", 0.6667, 0.1667, 0.4827], ["N", 0.8333, 0.5, 0.4827], ["N", 0.0, 0.8333, 0.4827], ["N", 1.0, 0.3333, 0.4827], ["Ga", 0.1667, 0.6667, 0.4402], ["Ga", 0.3333, 1.0, 0.4402], ["Ga", 0.1667, 0.1667, 0.4402], ["Ga", 0.3333, 0.5, 0.4402], ["Ga", 0.5, 0.8333, 0.4402], ["Ga", 0.5, 0.3333, 0.4402], ["Ga", 0.6667, 0.6667, 0.4402], ["Ga", 0.8333, 1.0, 0.4402], ["Ga", 0.6667, 0.1667, 0.4402], ["Ga", 0.8333, 0.5, 0.4402], ["Ga", 0.0, 0.8333, 0.4402], ["Ga", 1.0, 0.3333, 0.4402], ["N", 0.0, 0.5, 0.4263], ["N", 0.1667, 0.8333, 0.4263], ["N", 0.0, 0.0, 0.4263], ["N", 0.1667, 0.3333, 0.4263], ["N", 0.3333, 0.6667, 0.4263], ["N", 0.3333, 0.1667, 0.4263], ["N", 0.5, 0.5, 0.4263], ["N", 0.6667, 0.8333, 0.4263], ["N", 0.5, 0.0, 0.4263], ["N", 0.6667, 0.3333, 0.4263], ["N", 0.8333, 0.6667, 0.4263], ["N", 0.8333, 0.1667, 0.4263], ["Ga", 0.0, 0.5, 0.3838], ["Ga", 0.1667, 0.8333, 0.3838], ["Ga", 0.0, 0.0, 0.3838], ["Ga", 0.1667, 0.3333, 0.3838], ["Ga", 0.3333, 0.6667, 0.3838], ["Ga", 0.3333, 0.1667, 0.3838], ["Ga", 0.5, 0.5, 0.3838], ["Ga", 0.6667, 0.8333, 0.3838], ["Ga", 0.5, 0.0, 0.3838], ["Ga", 0.6667, 0.3333, 0.3838], ["Ga", 0.8333, 0.6667, 0.3838], ["Ga", 0.8333, 0.1667, 0.3838], ["N", 0.1667, 0.6667, 0.3699], ["N", 0.3333, 1.0, 0.3699], ["N", 0.1667, 0.1667, 0.3699], ["N", 0.3333, 0.5, 0.3699], ["N", 0.5, 0.8333, 0.3699], ["N", 0.5, 0.3333, 0.3699], ["N", 0.6667, 0.6667, 0.3699], ["N", 0.8333, 1.0, 0.3699], ["N", 0.6667, 0.1667, 0.3699], ["N", 0.8333, 0.5, 0.3699], ["N", 0.0, 0.8333, 0.3699], ["N", 1.0, 0.3333, 0.3699], ["H", 0.3333, 1.0, 0.3477], ["H", 0.1667, 0.1667, 0.3477], ["H", 0.3333, 0.5, 0.3477], ["H", 0.5, 0.8333, 0.3477], ["H", 0.6667, 0.6667, 0.3477], ["H", 0.6667, 0.1667, 0.3477], ["H", 0.8333, 0.5, 0.3477], ["H", 0.0, 0.8333, 0.3477], ["H", 1.0, 0.3333, 0.3477], ["Ga", 0.0003, 0.4998, 0.0004], ["Ga", 0.1686, 0.8353, 0.9984], ["Ga", 0.9999, 0.0003, 0.9989], ["Ga", 0.1665, 0.3297, 0.0004], ["Ga", 0.3361, 0.665, 0.9995], ["Ga", 0.3305, 0.1626, 0.0006], ["Ga", 0.498, 0.4967, 0.9995], ["Ga", 0.6658, 0.8301, 0.0002], ["Ga", 0.5057, 0.9988, 0.0015], ["Ga", 0.6681, 0.3362, 0.001], ["Ga", 0.8347, 0.6671, 0.0012], ["Ga", 0.8342, 0.1702, 0.9998], ["N", 0.1692, 0.6681, 0.0125], ["N", 0.3379, 0.999, 0.0135], ["N", 0.1646, 0.1641, 0.0146], ["N", 0.3327, 0.498, 0.014], ["N", 0.499, 0.8289, 0.0146], ["N", 0.4984, 0.3313, 0.0136], ["N", 0.6653, 0.6621, 0.0141], ["N", 0.8318, 0.0003, 0.0128], ["N", 0.6685, 0.1689, 0.0143], ["N", 0.8367, 0.5021, 0.0147], ["N", 0.002, 0.8357, 0.0136], ["N", 0.0017, 0.3339, 0.0143], ["Ga", 0.1673, 0.6673, 0.0556], ["Ga", 0.3338, 0.9997, 0.0561], ["Ga", 0.1661, 0.1663, 0.0565], ["Ga", 0.3333, 0.4998, 0.0563], ["Ga", 0.4996, 0.8321, 0.0566], ["Ga", 0.4997, 0.3333, 0.0562], ["Ga", 0.6663, 0.6657, 0.0563], ["Ga", 0.8335, 0.0002, 0.0557], ["Ga", 0.6673, 0.1671, 0.0566], ["Ga", 0.8342, 0.5005, 0.0567], ["Ga", 0.0007, 0.8342, 0.056], ["Ga", 0.0004, 0.3334, 0.0564], ["N", 0.0, 0.5, 0.0703], ["N", 0.1667, 0.8333, 0.0703], ["N", 0.0, 0.0, 0.0703], ["N", 0.1667, 0.3333, 0.0703], ["N", 0.3333, 0.6667, 0.0703], ["N", 0.3333, 0.1667, 0.0703], ["N", 0.5, 0.5, 0.0703], ["N", 0.6667, 0.8333, 0.0703], ["N", 0.5, 0.0, 0.0703], ["N", 0.6667, 0.3333, 0.0703], ["N", 0.8333, 0.6667, 0.0703], ["N", 0.8333, 0.1667, 0.0703], ["Ga", 0.0, 0.5, 0.1128], ["Ga", 0.1667, 0.8333, 0.1128], ["Ga", 0.0, 0.0, 0.1128], ["Ga", 0.1667, 0.3333, 0.1128], ["Ga", 0.3333, 0.6667, 0.1128], ["Ga", 0.3333, 0.1667, 0.1128], ["Ga", 0.5, 0.5, 0.1128], ["Ga", 0.6667, 0.8333, 0.1128], ["Ga", 0.5, 0.0, 0.1128], ["Ga", 0.6667, 0.3333, 0.1128], ["Ga", 0.8333, 0.6667, 0.1128], ["Ga", 0.8333, 0.1667, 0.1128], ["N", 0.1667, 0.6667, 0.1267], ["N", 0.3333, 1.0, 0.1267], ["N", 0.1667, 0.1667, 0.1267], ["N", 0.3333, 0.5, 0.1267], ["N", 0.5, 0.8333, 0.1267], ["N", 0.5, 0.3333, 0.1267], ["N", 0.6667, 0.6667, 0.1267], ["N", 0.8333, 1.0, 0.1267], ["N", 0.6667, 0.1667, 0.1267], ["N", 0.8333, 0.5, 0.1267], ["N", 0.0, 0.8333, 0.1267], ["N", 1.0, 0.3333, 0.1267], ["Ga", 0.1667, 0.6667, 0.1692], ["Ga", 0.3333, 1.0, 0.1692], ["Ga", 0.1667, 0.1667, 0.1692], ["Ga", 0.3333, 0.5, 0.1692], ["Ga", 0.5, 0.8333, 0.1692], ["Ga", 0.5, 0.3333, 0.1692], ["Ga", 0.6667, 0.6667, 0.1692], ["Ga", 0.8333, 1.0, 0.1692], ["Ga", 0.6667, 0.1667, 0.1692], ["Ga", 0.8333, 0.5, 0.1692], ["Ga", 0.0, 0.8333, 0.1692], ["Ga", 1.0, 0.3333, 0.1692], ["N", 0.0, 0.5, 0.1831], ["N", 0.1667, 0.8333, 0.1831], ["N", 0.0, 0.0, 0.1831], ["N", 0.1667, 0.3333, 0.1831], ["N", 0.3333, 0.6667, 0.1831], ["N", 0.3333, 0.1667, 0.1831], ["N", 0.5, 0.5, 0.1831], ["N", 0.6667, 0.8333, 0.1831], ["N", 0.5, 0.0, 0.1831], ["N", 0.6667, 0.3333, 0.1831], ["N", 0.8333, 0.6667, 0.1831], ["N", 0.8333, 0.1667, 0.1831], ["Ga", 0.0, 0.5, 0.2256], ["Ga", 0.1667, 0.8333, 0.2256], ["Ga", 0.0, 0.0, 0.2256], ["Ga", 0.1667, 0.3333, 0.2256], ["Ga", 0.3333, 0.6667, 0.2256], ["Ga", 0.3333, 0.1667, 0.2256], ["Ga", 0.5, 0.5, 0.2256], ["Ga", 0.6667, 0.8333, 0.2256], ["Ga", 0.5, 0.0, 0.2256], ["Ga", 0.6667, 0.3333, 0.2256], ["Ga", 0.8333, 0.6667, 0.2256], ["Ga", 0.8333, 0.1667, 0.2256], ["N", 0.1667, 0.6667, 0.2395], ["N", 0.3333, 1.0, 0.2395], ["N", 0.1667, 0.1667, 0.2395], ["N", 0.3333, 0.5, 0.2395], ["N", 0.5, 0.8333, 0.2395], ["N", 0.5, 0.3333, 0.2395], ["N", 0.6667, 0.6667, 0.2395], ["N", 0.8333, 1.0, 0.2395], ["N", 0.6667, 0.1667, 0.2395], ["N", 0.8333, 0.5, 0.2395], ["N", 0.0, 0.8333, 0.2395], ["N", 1.0, 0.3333, 0.2395], ["H", 0.3333, 1.0, 0.2617], ["H", 0.1667, 0.1667, 0.2617], ["H", 0.3333, 0.5, 0.2617], ["H", 0.5, 0.8333, 0.2617], ["H", 0.6667, 0.6667, 0.2617], ["H", 0.6667, 0.1667, 0.2617], ["H", 0.8333, 0.5, 0.2617], ["H", 0.0, 0.8333, 0.2617], ["H", 1.0, 0.3333, 0.2617], ["Hf", 0.5743, 0.8871, 0.8721], ["P", 0.5283, 0.2321, 0.668], ["O", 0.6986, 0.6474, 0.9178], ["P", 0.062, 0.674, 0.6698], ["O", 0.478, 0.3008, 0.6907], ["O", 0.0464, 0.6247, 0.8607], ["O", 0.3992, 0.1523, 0.6473], ["O", 0.2583, 0.2659, 0.8503], ["O", 0.363, 0.6704, 0.6462], ["O", 0.1709, 0.8472, 0.8944], ["O", 0.1809, 0.6814, 0.6886], ["O", 0.5045, 0.3875, 0.9055], ["O", 0.7773, 0.1379, 0.7917], ["O", 0.8039, 0.7135, 0.6454], ["O", 0.2428, 0.1496, 0.801], ["O", 0.4659, 0.4735, 0.6465], ["Hf", 0.8317, 0.4742, 0.8618], ["O", 0.5308, 0.8295, 0.8325], ["O", 0.5222, 0.3893, 0.7835], ["O", 0.1668, 0.3293, 0.9598], ["Hf", 0.1419, 0.3016, 0.879], ["O", 0.759, 0.0787, 0.8515], ["O", 0.2662, 0.033, 0.7479], ["O", 0.7501, 0.3341, 0.8927], ["P", 0.8628, 0.0234, 0.8554], ["O", 0.1715, 0.6248, 0.9063], ["O", 0.0001, 0.5395, 0.6514], ["O", 0.4821, 0.886, 0.9143], ["O", 0.6055, 0.8446, 0.7772], ["O", 0.3415, 0.6424, 0.9581], ["Hf", 0.5265, 0.2056, 0.8899], ["O", 0.1182, 0.8034, 0.6493], ["P", 0.5506, 0.9261, 0.7609], ["O", 0.1711, 0.3099, 0.652], ["Hf", 0.4288, 0.3193, 0.8244], ["O", 0.9576, 0.0523, 0.8291], ["O", 0.5256, 0.6922, 0.8908], ["O", 0.5651, 0.3531, 0.8571], ["O", 0.951, 0.8262, 0.9179], ["O", 0.0431, 0.0044, 0.7046], ["Hf", 0.8767, 0.1819, 0.7554], ["O", 0.7322, 0.0081, 0.9198], ["O", 0.2038, 0.855, 0.8067], ["O", 0.4798, 0.1678, 0.8153], ["O", 0.538, 0.0635, 0.864], ["O", 0.2882, 0.4446, 0.9083], ["O", 0.7624, 0.8732, 0.8643], ["Hf", 0.4891, 0.6745, 0.8058], ["O", 0.9016, 0.3799, 0.7501], ["P", 0.8461, 0.6802, 0.9286], ["O", 0.694, 0.3601, 0.9621], ["O", 0.3396, 0.3308, 0.7448], ["O", 0.1567, 0.5585, 0.7463], ["O", 0.4708, 0.4822, 0.9587], ["P", 0.4187, 0.4264, 0.7696], ["O", 0.5794, 0.1382, 0.6818], ["O", 0.0057, 0.4882, 0.9596], ["Hf", 0.0147, 0.1522, 0.6778], ["P", 0.4631, 0.8198, 0.656], ["Hf", 0.1742, 0.6819, 0.8214], ["O", 0.3033, 0.1539, 0.9613], ["O", 0.9559, 0.1027, 0.8818], ["P", 0.175, 0.7227, 0.8832], ["O", 0.4861, 0.5824, 0.7639], ["O", 0.7791, 0.3451, 0.8292], ["O", 0.004, 0.0029, 0.6491], ["O", 0.0229, 0.1243, 0.765], ["O", 0.5685, 0.9806, 0.9645], ["O", 0.058, 0.352, 0.7806], ["O", 0.1443, 0.168, 0.9144], ["O", 0.8854, 0.1693, 0.7096], ["O", 0.3787, 0.5547, 0.7025], ["Hf", 0.7023, 0.036, 0.6889], ["O", 0.5098, 0.545, 0.8353], ["Hf", 0.3395, 0.3031, 0.9326], ["O", 0.3427, 0.1167, 0.9091], ["O", 0.8759, 0.5665, 0.9165], ["Hf", 0.1145, 0.2373, 0.8102], ["Hf", 0.3574, 0.3939, 0.6806], ["O", 0.9602, 0.6876, 0.6902], ["Hf", 0.3095, 0.6698, 0.7169], ["O", 0.6524, 0.3424, 0.6496], ["Hf", 0.1642, 0.1285, 0.7367], ["Hf", 0.3245, 0.0321, 0.7878], ["Hf", 0.9471, 0.1269, 0.9321], ["Hf", 0.5193, 0.6608, 0.9359], ["O", 0.8451, 0.673, 0.9615], ["O", 0.777, 0.6137, 0.861], ["O", 0.6129, 0.1479, 0.9252], ["P", 0.0368, 0.4699, 0.7673], ["O", 0.6509, 0.7937, 0.9614], ["O", 0.8403, 0.1465, 0.6543], ["O", 0.0243, 0.5588, 0.7912], ["O", 0.6631, 0.0255, 0.7382], ["O", 0.8547, 0.2027, 0.9595], ["O", 0.4156, 0.8273, 0.7447], ["Hf", 0.1574, 0.9725, 0.93], ["Hf", 0.1663, 0.491, 0.9372], ["O", 0.617, 0.8749, 0.6461], ["O", 0.0013, 0.0174, 0.9586], ["Hf", 0.6543, 0.1465, 0.8223], ["O", 0.2939, 0.7592, 0.8611], ["O", 0.1772, 0.2631, 0.7043], ["P", 0.5974, 0.0045, 0.9323], ["O", 0.1781, 0.8617, 0.9594], ["O", 0.4783, 0.8388, 0.6892], ["O", 0.4177, 0.9187, 0.6432], ["O", 0.3017, 0.6389, 0.8028], ["O", 0.3167, 0.4035, 0.7964], ["Hf", 0.8227, 0.3583, 0.9353], ["O", 0.5093, 0.0101, 0.7818], ["Hf", 0.592, 0.5533, 0.8761], ["O", 0.7808, 0.9084, 0.6899], ["O", 0.0043, 0.3253, 0.9125], ["O", 0.0795, 0.3436, 0.8419], ["Hf", 0.9048, 0.8359, 0.6769]]}, "structure_after_r2scan": {"lattice_angstrom": [[9.567, 5.524, 0.0], [-9.567, 5.524, 0.0], [0.0, 0.0, 46.041]], "sites_fractional": [["Ga", 0.0006, 0.5058, 0.6118], ["Ga", 0.1654, 0.8306, 0.6093], ["Ga", 0.0012, 0.9976, 0.6098], ["Ga", 0.1672, 0.3313, 0.6114], ["Ga", 0.3322, 0.6661, 0.6059], ["Ga", 0.3421, 0.166, 0.61], ["Ga", 0.4961, 0.4978, 0.6078], ["Ga", 0.6627, 0.8246, 0.6076], ["Ga", 0.5026, 0.997, 0.6079], ["Ga", 0.6646, 0.3361, 0.6099], ["Ga", 0.8293, 0.668, 0.609], ["Ga", 0.8311, 0.1651, 0.6132], ["N", 0.1641, 0.6652, 0.595], ["N", 0.3339, 0.9954, 0.5959], ["N", 0.1713, 0.1652, 0.597], ["N", 0.3265, 0.497, 0.5946], ["N", 0.5004, 0.8322, 0.593], ["N", 0.5001, 0.3319, 0.5943], ["N", 0.6619, 0.6613, 0.5936], ["N", 0.8318, 0.9985, 0.5972], ["N", 0.6681, 0.1685, 0.597], ["N", 0.8332, 0.5009, 0.5968], ["N", 0.0013, 0.8334, 0.5952], ["N", 0.998, 0.3342, 0.5985], ["Ga", 0.1655, 0.6662, 0.5528], ["Ga", 0.3331, 0.9993, 0.5532], ["Ga", 0.1679, 0.1669, 0.5539], ["Ga", 0.332, 0.4989, 0.5527], ["Ga", 0.5003, 0.8334, 0.5517], ["Ga", 0.5001, 0.333, 0.5527], ["Ga", 0.666, 0.6658, 0.5522], ["Ga", 0.8332, 0.0004, 0.5539], ["Ga", 0.6677, 0.1675, 0.5538], ["Ga", 0.8335, 0.5002, 0.5538], ["Ga", 0.0002, 0.8336, 0.5531], ["Ga", 0.9998, 0.3338, 0.5547], ["N", 0.0, 0.5, 0.5391], ["N", 0.1667, 0.8333, 0.5391], ["N", 0.0, 0.0, 0.5391], ["N", 0.1667, 0.3333, 0.5391], ["N", 0.3333, 0.6667, 0.5391], ["N", 0.3333, 0.1667, 0.5391], ["N", 0.5, 0.5, 0.5391], ["N", 0.6667, 0.8333, 0.5391], ["N", 0.5, 0.0, 0.5391], ["N", 0.6667, 0.3333, 0.5391], ["N", 0.8333, 0.6667, 0.5391], ["N", 0.8333, 0.1667, 0.5391], ["Ga", 0.0, 0.5, 0.4966], ["Ga", 0.1667, 0.8333, 0.4966], ["Ga", 0.0, 0.0, 0.4966], ["Ga", 0.1667, 0.3333, 0.4966], ["Ga", 0.3333, 0.6667, 0.4966], ["Ga", 0.3333, 0.1667, 0.4966], ["Ga", 0.5, 0.5, 0.4966], ["Ga", 0.6667, 0.8333, 0.4966], ["Ga", 0.5, 0.0, 0.4966], ["Ga", 0.6667, 0.3333, 0.4966], ["Ga", 0.8333, 0.6667, 0.4966], ["Ga", 0.8333, 0.1667, 0.4966], ["N", 0.1667, 0.6667, 0.4827], ["N", 0.3333, 1.0, 0.4827], ["N", 0.1667, 0.1667, 0.4827], ["N", 0.3333, 0.5, 0.4827], ["N", 0.5, 0.8333, 0.4827], ["N", 0.5, 0.3333, 0.4827], ["N", 0.6667, 0.6667, 0.4827], ["N", 0.8333, 1.0, 0.4827], ["N", 0.6667, 0.1667, 0.4827], ["N", 0.8333, 0.5, 0.4827], ["N", 0.0, 0.8333, 0.4827], ["N", 1.0, 0.3333, 0.4827], ["Ga", 0.1667, 0.6667, 0.4402], ["Ga", 0.3333, 1.0, 0.4402], ["Ga", 0.1667, 0.1667, 0.4402], ["Ga", 0.3333, 0.5, 0.4402], ["Ga", 0.5, 0.8333, 0.4402], ["Ga", 0.5, 0.3333, 0.4402], ["Ga", 0.6667, 0.6667, 0.4402], ["Ga", 0.8333, 1.0, 0.4402], ["Ga", 0.6667, 0.1667, 0.4402], ["Ga", 0.8333, 0.5, 0.4402], ["Ga", 0.0, 0.8333, 0.4402], ["Ga", 1.0, 0.3333, 0.4402], ["N", 0.0, 0.5, 0.4263], ["N", 0.1667, 0.8333, 0.4263], ["N", 0.0, 0.0, 0.4263], ["N", 0.1667, 0.3333, 0.4263], ["N", 0.3333, 0.6667, 0.4263], ["N", 0.3333, 0.1667, 0.4263], ["N", 0.5, 0.5, 0.4263], ["N", 0.6667, 0.8333, 0.4263], ["N", 0.5, 0.0, 0.4263], ["N", 0.6667, 0.3333, 0.4263], ["N", 0.8333, 0.6667, 0.4263], ["N", 0.8333, 0.1667, 0.4263], ["Ga", 0.0, 0.5, 0.3838], ["Ga", 0.1667, 0.8333, 0.3838], ["Ga", 0.0, 0.0, 0.3838], ["Ga", 0.1667, 0.3333, 0.3838], ["Ga", 0.3333, 0.6667, 0.3838], ["Ga", 0.3333, 0.1667, 0.3838], ["Ga", 0.5, 0.5, 0.3838], ["Ga", 0.6667, 0.8333, 0.3838], ["Ga", 0.5, 0.0, 0.3838], ["Ga", 0.6667, 0.3333, 0.3838], ["Ga", 0.8333, 0.6667, 0.3838], ["Ga", 0.8333, 0.1667, 0.3838], ["N", 0.1667, 0.6667, 0.3699], ["N", 0.3333, 1.0, 0.3699], ["N", 0.1667, 0.1667, 0.3699], ["N", 0.3333, 0.5, 0.3699], ["N", 0.5, 0.8333, 0.3699], ["N", 0.5, 0.3333, 0.3699], ["N", 0.6667, 0.6667, 0.3699], ["N", 0.8333, 1.0, 0.3699], ["N", 0.6667, 0.1667, 0.3699], ["N", 0.8333, 0.5, 0.3699], ["N", 0.0, 0.8333, 0.3699], ["N", 1.0, 0.3333, 0.3699], ["H", 0.3333, 1.0, 0.3477], ["H", 0.1667, 0.1667, 0.3477], ["H", 0.3333, 0.5, 0.3477], ["H", 0.5, 0.8333, 0.3477], ["H", 0.6667, 0.6667, 0.3477], ["H", 0.6667, 0.1667, 0.3477], ["H", 0.8333, 0.5, 0.3477], ["H", 0.0, 0.8333, 0.3477], ["H", 1.0, 0.3333, 0.3477], ["Ga", 0.0009, 0.5018, 0.0003], ["Ga", 0.1686, 0.8379, 0.9984], ["Ga", 0.9996, 0.0032, 0.9989], ["Ga", 0.1675, 0.3328, 0.0003], ["Ga", 0.3373, 0.6674, 0.9992], ["Ga", 0.3301, 0.1648, 0.0006], ["Ga", 0.4985, 0.4986, 0.9998], ["Ga", 0.6665, 0.8323, 0.0004], ["Ga", 0.5058, 0.0011, 0.0011], ["Ga", 0.6687, 0.3384, 0.0009], ["Ga", 0.8357, 0.6695, 0.0007], ["Ga", 0.8348, 0.1722, 0.9997], ["N", 0.1702, 0.6703, 0.0123], ["N", 0.3382, 0.0015, 0.0134], ["N", 0.1646, 0.1666, 0.0146], ["N", 0.3337, 0.5007, 0.0141], ["N", 0.4998, 0.8319, 0.0144], ["N", 0.4988, 0.3329, 0.0136], ["N", 0.6665, 0.6642, 0.0139], ["N", 0.832, 0.0025, 0.013], ["N", 0.6689, 0.1707, 0.0141], ["N", 0.8376, 0.5048, 0.0146], ["N", 0.002, 0.838, 0.0135], ["N", 0.0021, 0.3359, 0.0142], ["Ga", 0.1675, 0.6675, 0.0556], ["Ga", 0.3339, 0.0001, 0.0561], ["Ga", 0.1659, 0.1666, 0.0565], ["Ga", 0.3333, 0.5001, 0.0563], ["Ga", 0.4996, 0.8325, 0.0565], ["Ga", 0.4997, 0.3334, 0.0562], ["Ga", 0.6665, 0.6659, 0.0562], ["Ga", 0.8335, 0.0006, 0.0558], ["Ga", 0.6673, 0.1673, 0.0564], ["Ga", 0.8343, 0.501, 0.0566], ["Ga", 0.0005, 0.8345, 0.0559], ["Ga", 0.0005, 0.3336, 0.0563], ["N", 0.0, 0.5, 0.0703], ["N", 0.1667, 0.8333, 0.0703], ["N", 0.0, 0.0, 0.0703], ["N", 0.1667, 0.3333, 0.0703], ["N", 0.3333, 0.6667, 0.0703], ["N", 0.3333, 0.1667, 0.0703], ["N", 0.5, 0.5, 0.0703], ["N", 0.6667, 0.8333, 0.0703], ["N", 0.5, 0.0, 0.0703], ["N", 0.6667, 0.3333, 0.0703], ["N", 0.8333, 0.6667, 0.0703], ["N", 0.8333, 0.1667, 0.0703], ["Ga", 0.0, 0.5, 0.1128], ["Ga", 0.1667, 0.8333, 0.1128], ["Ga", 0.0, 0.0, 0.1128], ["Ga", 0.1667, 0.3333, 0.1128], ["Ga", 0.3333, 0.6667, 0.1128], ["Ga", 0.3333, 0.1667, 0.1128], ["Ga", 0.5, 0.5, 0.1128], ["Ga", 0.6667, 0.8333, 0.1128], ["Ga", 0.5, 0.0, 0.1128], ["Ga", 0.6667, 0.3333, 0.1128], ["Ga", 0.8333, 0.6667, 0.1128], ["Ga", 0.8333, 0.1667, 0.1128], ["N", 0.1667, 0.6667, 0.1267], ["N", 0.3333, 1.0, 0.1267], ["N", 0.1667, 0.1667, 0.1267], ["N", 0.3333, 0.5, 0.1267], ["N", 0.5, 0.8333, 0.1267], ["N", 0.5, 0.3333, 0.1267], ["N", 0.6667, 0.6667, 0.1267], ["N", 0.8333, 1.0, 0.1267], ["N", 0.6667, 0.1667, 0.1267], ["N", 0.8333, 0.5, 0.1267], ["N", 0.0, 0.8333, 0.1267], ["N", 1.0, 0.3333, 0.1267], ["Ga", 0.1667, 0.6667, 0.1692], ["Ga", 0.3333, 1.0, 0.1692], ["Ga", 0.1667, 0.1667, 0.1692], ["Ga", 0.3333, 0.5, 0.1692], ["Ga", 0.5, 0.8333, 0.1692], ["Ga", 0.5, 0.3333, 0.1692], ["Ga", 0.6667, 0.6667, 0.1692], ["Ga", 0.8333, 1.0, 0.1692], ["Ga", 0.6667, 0.1667, 0.1692], ["Ga", 0.8333, 0.5, 0.1692], ["Ga", 0.0, 0.8333, 0.1692], ["Ga", 1.0, 0.3333, 0.1692], ["N", 0.0, 0.5, 0.1831], ["N", 0.1667, 0.8333, 0.1831], ["N", 0.0, 0.0, 0.1831], ["N", 0.1667, 0.3333, 0.1831], ["N", 0.3333, 0.6667, 0.1831], ["N", 0.3333, 0.1667, 0.1831], ["N", 0.5, 0.5, 0.1831], ["N", 0.6667, 0.8333, 0.1831], ["N", 0.5, 0.0, 0.1831], ["N", 0.6667, 0.3333, 0.1831], ["N", 0.8333, 0.6667, 0.1831], ["N", 0.8333, 0.1667, 0.1831], ["Ga", 0.0, 0.5, 0.2256], ["Ga", 0.1667, 0.8333, 0.2256], ["Ga", 0.0, 0.0, 0.2256], ["Ga", 0.1667, 0.3333, 0.2256], ["Ga", 0.3333, 0.6667, 0.2256], ["Ga", 0.3333, 0.1667, 0.2256], ["Ga", 0.5, 0.5, 0.2256], ["Ga", 0.6667, 0.8333, 0.2256], ["Ga", 0.5, 0.0, 0.2256], ["Ga", 0.6667, 0.3333, 0.2256], ["Ga", 0.8333, 0.6667, 0.2256], ["Ga", 0.8333, 0.1667, 0.2256], ["N", 0.1667, 0.6667, 0.2395], ["N", 0.3333, 1.0, 0.2395], ["N", 0.1667, 0.1667, 0.2395], ["N", 0.3333, 0.5, 0.2395], ["N", 0.5, 0.8333, 0.2395], ["N", 0.5, 0.3333, 0.2395], ["N", 0.6667, 0.6667, 0.2395], ["N", 0.8333, 1.0, 0.2395], ["N", 0.6667, 0.1667, 0.2395], ["N", 0.8333, 0.5, 0.2395], ["N", 0.0, 0.8333, 0.2395], ["N", 1.0, 0.3333, 0.2395], ["H", 0.3333, 1.0, 0.2617], ["H", 0.1667, 0.1667, 0.2617], ["H", 0.3333, 0.5, 0.2617], ["H", 0.5, 0.8333, 0.2617], ["H", 0.6667, 0.6667, 0.2617], ["H", 0.6667, 0.1667, 0.2617], ["H", 0.8333, 0.5, 0.2617], ["H", 0.0, 0.8333, 0.2617], ["H", 1.0, 0.3333, 0.2617], ["Hf", 0.5646, 0.8911, 0.8708], ["P", 0.5221, 0.2417, 0.6688], ["O", 0.7065, 0.6576, 0.917], ["P", 0.0811, 0.6918, 0.6703], ["O", 0.4671, 0.3106, 0.69], ["O", 0.0671, 0.6572, 0.8615], ["O", 0.3981, 0.1476, 0.6481], ["O", 0.2513, 0.2833, 0.8474], ["O", 0.3458, 0.7055, 0.646], ["O", 0.1918, 0.8682, 0.896], ["O", 0.1869, 0.6879, 0.6915], ["O", 0.5061, 0.4063, 0.906], ["O", 0.7774, 0.1586, 0.7924], ["O", 0.8149, 0.7142, 0.6455], ["O", 0.2493, 0.1741, 0.7993], ["O", 0.4484, 0.4643, 0.6449], ["Hf", 0.8562, 0.5001, 0.8648], ["O", 0.5351, 0.8315, 0.8313], ["O", 0.5265, 0.4723, 0.7812], ["O", 0.1722, 0.3397, 0.9598], ["Hf", 0.1377, 0.3077, 0.8785], ["O", 0.7486, 0.0859, 0.8518], ["O", 0.2601, 0.042, 0.7476], ["O", 0.7452, 0.352, 0.893], ["P", 0.8546, 0.0329, 0.8551], ["O", 0.1837, 0.6392, 0.9063], ["O", 0.0116, 0.5565, 0.6517], ["O", 0.4761, 0.9029, 0.9122], ["O", 0.6025, 0.8513, 0.7752], ["O", 0.3456, 0.6469, 0.958], ["Hf", 0.5269, 0.2224, 0.8884], ["O", 0.1556, 0.8197, 0.6497], ["P", 0.5481, 0.9392, 0.761], ["O", 0.1541, 0.3037, 0.6514], ["Hf", 0.4282, 0.3473, 0.8207], ["O", 0.9499, 0.0643, 0.8289], ["O", 0.5259, 0.7021, 0.8912], ["O", 0.536, 0.3555, 0.8561], ["O", 0.9583, 0.8383, 0.9176], ["O", 0.0199, 0.9986, 0.7078], ["Hf", 0.8735, 0.2052, 0.7557], ["O", 0.7254, 0.0096, 0.9197], ["O", 0.2188, 0.8896, 0.8085], ["O", 0.5051, 0.2204, 0.8068], ["O", 0.5307, 0.0845, 0.8604], ["O", 0.2843, 0.4489, 0.9078], ["O", 0.7588, 0.8823, 0.8641], ["Hf", 0.4865, 0.683, 0.8038], ["O", 0.8944, 0.4037, 0.7524], ["P", 0.8537, 0.6914, 0.928], ["O", 0.6974, 0.3655, 0.9621], ["O", 0.3294, 0.3348, 0.7447], ["O", 0.1507, 0.5762, 0.7475], ["O", 0.4745, 0.4867, 0.9592], ["P", 0.3936, 0.4532, 0.7659], ["O", 0.5739, 0.158, 0.6864], ["O", 0.0067, 0.4924, 0.9596], ["Hf", 0.9947, 0.1482, 0.6786], ["P", 0.4905, 0.8096, 0.6574], ["Hf", 0.1824, 0.7125, 0.8212], ["O", 0.3, 0.1601, 0.9615], ["O", 0.9498, 0.1118, 0.8816], ["P", 0.1955, 0.7448, 0.8841], ["O", 0.4193, 0.5956, 0.7553], ["O", 0.7876, 0.3684, 0.8327], ["O", 0.0044, 0.0029, 0.6503], ["O", 0.0176, 0.1449, 0.766], ["O", 0.5576, 0.9861, 0.963], ["O", 0.0512, 0.3727, 0.782], ["O", 0.1409, 0.1735, 0.9141], ["O", 0.8783, 0.1895, 0.7098], ["O", 0.3594, 0.5511, 0.6983], ["Hf", 0.6916, 0.0592, 0.6894], ["O", 0.5045, 0.5603, 0.8355], ["Hf", 0.3387, 0.3108, 0.9323], ["O", 0.3484, 0.1372, 0.9098], ["O", 0.8887, 0.5813, 0.9155], ["Hf", 0.1066, 0.2527, 0.8105], ["Hf", 0.3362, 0.3881, 0.6786], ["O", 0.9798, 0.7144, 0.6891], ["Hf", 0.3155, 0.6725, 0.7198], ["O", 0.6466, 0.3462, 0.6499], ["Hf", 0.1498, 0.1307, 0.7376], ["Hf", 0.3341, 0.0583, 0.7862], ["Hf", 0.9421, 0.1279, 0.9313], ["Hf", 0.5255, 0.6639, 0.9359], ["O", 0.8492, 0.68, 0.9609], ["O", 0.7752, 0.6142, 0.8604], ["O", 0.6176, 0.1596, 0.9238], ["P", 0.0323, 0.4922, 0.7689], ["O", 0.6514, 0.8006, 0.9614], ["O", 0.8336, 0.1607, 0.6539], ["O", 0.0271, 0.586, 0.7929], ["O", 0.6623, 0.0441, 0.7394], ["O", 0.8535, 0.2046, 0.9594], ["O", 0.415, 0.8499, 0.7436], ["Hf", 0.1635, 0.9845, 0.9305], ["Hf", 0.1686, 0.4987, 0.937], ["O", 0.5976, 0.7725, 0.646], ["O", 0.9977, 0.0242, 0.9588], ["Hf", 0.6575, 0.1762, 0.8221], ["O", 0.3148, 0.7822, 0.862], ["O", 0.1635, 0.256, 0.7039], ["P", 0.5928, 0.0131, 0.9311], ["O", 0.176, 0.8681, 0.9596], ["O", 0.4969, 0.8321, 0.6906], ["O", 0.5406, 0.9638, 0.6471], ["O", 0.3044, 0.6627, 0.8032], ["O", 0.3021, 0.4243, 0.7946], ["Hf", 0.8229, 0.362, 0.9349], ["O", 0.5072, 0.0164, 0.7836], ["Hf", 0.5902, 0.562, 0.8752], ["O", 0.7847, 0.9416, 0.6856], ["O", 0.0011, 0.333, 0.9127], ["O", 0.0658, 0.3521, 0.8431], ["Hf", 0.8941, 0.8396, 0.6776]]}, "definitions": "The barrier for holes is the channel's valence edge less the insulator's, and that for electrons is the insulator's conduction edge less the channel's. By our own rule, the glass's valence edge passes over one filled level for every 20 anions, which in oxides usually puts it 0.2 to 0.7 eV under the highest, and with nitrogen can put it further. Its conduction edge passes over up to as many empty levels that are spread over fewer than ten atoms.", "run_times": ["r²SCAN and HSE06 on the channel's crystal (4 atoms): 11 s on 16 vCPUs (Intel Xeon).", "melt, quench and vibrations of the glass with PET-MAD, 6 runs (104 atoms): 1,582 to 1,997 s each on 4 vCPUs (AMD EPYC).", "r²SCAN relaxation of the glass in the DFT code, 6 runs (104 atoms): 281 to 667 s each on 16 vCPUs (AMD EPYC, Intel Xeon).", "levels of the glass in the DFT code, once with HSE06 and twice with dielectric-dependent PBE0, 6 runs (104 atoms): 395 to 1,050 s each on 16 vCPUs (AMD EPYC, Intel Xeon).", "melt and quench of the insulator on the channel with PET-MAD, 10 runs (284 atoms): 604 to 2,083 s each on 16 vCPUs (AMD EPYC, Intel Xeon).", "r²SCAN relaxation of the stack in the DFT code, 10 runs (374 atoms): 382 to 933 s each on 16 vCPUs (AMD EPYC, Intel Xeon)."]}